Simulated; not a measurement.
{"formula": "Li2TiF6", "space_group": "P4_2/mnm", "property": "band gap under pressure", "method": {"name": "r²SCAN, from cells of slightly less and more volume with the shape and atoms relaxed, at 0 K", "program": "dft", "known_error": "In our tests of r²SCAN on nine mostly stiff crystals without moments, the gap's dE/d ln V was on average 1.0 eV from the measured one and its dE/dP 7 meV per GPa, though a soft crystal's error per GPa can be many times that."}, "notes": ["The remaining notes are on the crystal's structure and ground state.", "The gap of a halide in r²SCAN is typically 25 to 35% too narrow, by our tests."], "caution": "Some of these results are doubtful; see the notes after them.", "structure": {"cell": {"a": 4.623, "c": 8.876}, "sites": [["Li", "4e", 0, 0, 0.3384], ["Ti", "2a", 0, 0, 0], ["F", "4f", 0.2874, 0.2874, 0], ["F", "8j", 0.3056, 0.3056, 0.3452]], "relaxed_in": "r²SCAN", "starting_structure": "a measured one from the Crystallography Open Database"}, "values": {"gap_slope_with_pressure_meV_per_GPa": 2.8, "gap_slope_with_log_volume_eV": -0.16, "least_direct_gap_slope_with_log_volume_eV": -0.16, "hydrostatic_bulk_modulus_GPa": 57.1}, "ground_state": {"method": "r²SCAN", "program": "dft", "energy_above_hull_meV_per_atom": 0, "band_gap_eV": 5.11, "magnetic_order": "none"}, "notes_on_the_results": {"notes": ["With 2% less and more volume (steps of 0.02 in ln V), and the shape and atoms relaxed, the pressure changes by +1.22 and −1.07 GPa, which is a bulk modulus of 57.1 GPa. Each 1% of volume changes a by 0.32% and c by 0.36%.", "The r²SCAN gap changes by +5 meV when squeezed and by −2 meV when stretched, so dE/d ln V is −0.16 eV and dE/dP is 2.8 meV per GPa. The two sides differ, so that slope is rough.", "The gap stays direct, so the least direct gap has nearly the same slope.", "A slope of under 1 eV in the volume is within the method's error, so even its sign is unsure."]}, "run_times": {"this_property": ["r²SCAN relaxation in a fixed cell, 5 runs (18 atoms, 192 k-points): from 6 s (1 step) to 12 s (3 steps) on 16 vCPUs (AMD EPYC), summing to 46 s.", "r²SCAN single point with band energies, 3 runs (18 atoms, 75 k-points, bands at 30 k-points): 11 to 14 s each on 4 vCPUs (AMD EPYC), summing to 37 s.", "Together these used 15 vCPU-minutes."]}}